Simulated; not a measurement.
{"formula": "Cs3KMn2Br9", "space_group": "P-3m1", "property": "electric field gradients and quadrupole couplings", "method": {"name": "r²SCAN+U+rVV10 (U = 1.7 eV on Mn)", "program": "dft", "known_error": "In our tests on 74 crystals, none a known magnet or with a U, 83 quadrupole couplings lay typically 10% from the measured ones, but small ones can be far off, and in four salts with nearly degenerate d orbitals Fe's Mössbauer splittings were mostly 1.6 to 3 times too large."}, "notes": ["The gradients are for atoms at rest. Vzz is the tensor's principal value of largest size. A coupling is the size of eQVzz/h, for the isotope's tabulated quadrupole moment Q (Stone, IAEA, INDC(NDS)-0833, 2021). A site's number counts its element's sites in the structure's order.", "The gradients are those of the magnetic state, whose order, uneven filling of the orbitals or slight distortion can give a site a gradient or an asymmetry that the structure's symmetry forbids. Where it makes a site's atoms differ, the largest is given. An NQR line leaves out the hyperfine field of that order, which would split it.", "The remaining notes are on the crystal's structure and ground state.", "r²SCAN+U+rVV10 can choose the wrong magnetic order, or give one to a crystal that really has none."], "caution": "Some of these results are doubtful; see the notes after them.", "structure": {"cell": {"a": 7.716, "c": 9.794}, "sites": [["Cs", "1a", 0, 0, 0], ["Cs", "2d", "1/3", "2/3", 0.3328], ["K", "1b", 0, 0, 0.5], ["Mn", "2d", "1/3", "2/3", 0.8424], ["Br", "3e", 0.5, 0, 0], ["Br", "6i", 0.1755, 0.8245, 0.6961]], "relaxed_in": "r²SCAN+U+rVV10 (U = 1.7 eV on Mn)", "starting_structure": "a calculated one from the Alexandria database"}, "values": {"sites": {"Cs1": {"Vzz_1e21_V_per_m2": -1.41, "asymmetry": 0.0, "isotope": "133Cs", "quadrupole_coupling_size_MHz": 0.117, "highest_NQR_line_MHz": 0.025}, "Cs2": {"Vzz_1e21_V_per_m2": 1.9, "asymmetry": 0.0, "isotope": "133Cs", "quadrupole_coupling_size_MHz": 0.158, "highest_NQR_line_MHz": 0.034}, "K": {"Vzz_1e21_V_per_m2": -0.88, "asymmetry": 0.0, "isotope": "39K", "quadrupole_coupling_size_MHz": 1.29, "highest_NQR_line_MHz": 0.643}, "Mn": {"Vzz_1e21_V_per_m2": 0.68, "asymmetry": 0.0, "isotope": "55Mn", "quadrupole_coupling_size_MHz": 5.41, "highest_NQR_line_MHz": 1.62}, "Br1": {"Vzz_1e21_V_per_m2": 35.2, "asymmetry": 0.02, "Vzz_axis": "towards a neighbouring Mn", "isotope": "79Br", "quadrupole_coupling_size_MHz": 263, "highest_NQR_line_MHz": 131}, "Br2": {"Vzz_1e21_V_per_m2": 20.5, "asymmetry": 0.02, "Vzz_axis": "towards a neighbouring Mn", "isotope": "79Br", "quadrupole_coupling_size_MHz": 153, "highest_NQR_line_MHz": 76.5}}}, "ground_state": {"method": "r²SCAN+U+rVV10", "program": "dft", "energy_above_hull_meV_per_atom": 43, "magnetic_order": "ferromagnetic", "kind_of_order_is_decided_in_this_method": false}, "notes_on_the_results": {"notes": ["By Löwdin's projections, Br1's p orbital along the axis of Vzz holds 1.69 electrons, and the two across it 1.89 each on average; Br2's p orbital along the axis of Vzz holds 1.75 electrons, and the two across it 1.89 each on average. These counts move charge from anions to cations, so they compare only between sites with like neighbours, and to about 0.03 electron. In our tests such counts followed large changes of a gradient, but not always those of about 10%.", "At Cs1, Cs2, K and Mn, a coarser mesh of k-points may change the gradient by up to a quarter, or by 0.04 × 10²¹ V/m² where it is small.", "The remaining notes are on the crystal's structure and ground state.", "The magnetic order is undecided, since the lowest states are too close to rank with confidence.", "The electrons with a U may settle in several states, and this is the lowest that a search found in this cell.", "The ground state's Fermi level lies about 0.2 eV below a gap of about 3.1 eV, with 1 hole between them for every 15 atoms.", "The crystal comes out as a metal with its U, which suits insulators: a U favours moments, and an order of charges or orbitals that would open a gap can be missed."]}, "run_times": {"this_property": ["r²SCAN+U+rVV10 single point with electric field gradients, 2 runs (15 atoms, spin-polarised): 46 s (240 k-points) and 62 s (525 k-points) on 16 vCPUs (Intel Xeon).", "r²SCAN+U+rVV10 single point (15 atoms, 288 k-points, spin-polarised): 77 s on 16 vCPUs (Intel Xeon).", "Together these used 49 vCPU-minutes."]}}